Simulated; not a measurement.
{"formula": "LaSc3Te6", "space_group": "P2_1/m", "property": "Bader charges", "method": {"name": "r²SCAN+rVV10, with Bader's analysis of the density", "program": "our DFT code", "known_error": "In our tests on over 100 crystals, our DFT code's and VASP's mean charges of an element differed by 0.01 e in the median, and by about 0.3 e at most, in perchlorates, where our DFT code's match a calculation with all the electrons."}, "notes": ["Sites are numbered by element in the order of the structure's list, and are given only where an element's atoms differ by 0.05 e or more.", "A Bader charge is not an oxidation state: in a salt it's usually smaller, and in an alloy it also counts how the atoms share the space.", "Our own script averages the atoms' charges, and gives any maximum of the density on a bond between two like atoms of a non-metal or metalloid to those atoms.", "The values leave out spin–orbit coupling.", "The remaining notes are on the crystal's structure and ground state.", "The ground state's band edges weren't searched for again with spin–orbit coupling, so its gap with that may be too wide. The ground state's two gaps alone don't show whether spin–orbit coupling has inverted the bands."], "caution": "The crystal's structure or ground state is in some doubt; see the notes after the results.", "structure": {"cell": {"a": 12.098, "b": 4.25, "c": 12.357, "beta": 109.42}, "sites": [["La", "2e", 0.0519, 0.25, 0.2021], ["Sc", "2e", 0.1568, 0.25, 0.5864], ["Sc", "2e", 0.4434, 0.25, 0.3394], ["Sc", "2e", 0.68, 0.25, 0.001], ["Te", "2e", 0.1259, 0.25, 0.9681], ["Te", "2e", 0.3885, 0.25, 0.5574], ["Te", "2e", 0.4799, 0.25, 0.116], ["Te", "2e", 0.7264, 0.25, 0.77], ["Te", "2e", 0.7962, 0.25, 0.2514], ["Te", "2e", 0.9162, 0.25, 0.5868]], "relaxed_in": "r²SCAN+rVV10", "starting_structure": "a calculated one from the Alexandria database"}, "values": {"mean_charges_e": {"La": 1.69, "Sc": 1.69, "Te": -1.13}, "charges_of_unlike_sites_e": {"Te1": -1.13, "Te2": -1.16, "Te3": -1.08, "Te4": -1.14, "Te5": -1.09, "Te6": -1.17}, "mean_basin_volumes_Å3": {"La": 22.6, "Sc": 12.1, "Te": 40.1}}, "ground_state": {"method": "r²SCAN+rVV10", "program": "our DFT code", "energy_above_hull_meV_per_atom": 32, "magnetic_order": "none"}, "notes_on_the_results": {"notes": ["The remaining notes are on the crystal's structure and ground state.", "In r²SCAN+rVV10, a gap as narrow as this crystal's is often half the real one, or less."]}, "run_times": {"this_property": ["Our DFT code, r²SCAN+rVV10 single point with Bader charges (20 atoms, 81 k-points): 28 s on 16 vCPUs (AMD EPYC)."]}}